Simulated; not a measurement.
{"formula": "BaSn2O2(OH)2", "space_group": "P2_1/m", "property": "point defect", "of": {"defect": "Sn vacancy", "site": ["Sn", "2e", 0.6475, 0.25, 0.1425]}, "method": {"name": "r²SCAN+rVV10 supercell at one k-point, searched from several starting structures in PBEsol, corrected for its size, and set against HSE06's band edges", "program": "VASP 6.6.1, with our DFT code for the band edges and the permittivity, and pydefect 0.10.1 for the correction"}, "notes": ["Charges from +2 to −4 were calculated, in a supercell of 72 atoms whose images lie 10.3 Å apart. There, at one mean-value k-point, away from Γ, VASP relaxed 38 defect structures with PBEsol, and then, with r²SCAN+rVV10, the best at each charge that the defect held. A relaxation stops, often at its first step in the second functional, once it is predicted to gain under 4 meV more in the first or 8 meV in the second, and that gain is counted. One that runs out of steps may have up to 50 meV left. The size correction (after Kumagai and Oba) uses a static permittivity of 7.1 to 15.0 by axis. Of two sites it is on the one that is lowest at a charge of −2, by 0.24 eV in PBEsol. Its other charges were started only there, and on another site its levels may differ.", "Only the nearest neighbours are listed, so longer bonds may be left out.", "The remaining notes are on the crystal's structure and ground state.", "The gap in r²SCAN+rVV10 is typically 20 to 30% too narrow, by our tests."], "caution": "Some of these results are doubtful; see the notes after them.", "structure": {"cell": {"a": 7.181, "b": 5.731, "c": 7.514, "beta": 108.46}, "sites": [["Ba", "2e", 0.191, 0.25, 0.4351], ["Sn", "2e", 0.0873, 0.25, 0.8927], ["Sn", "2e", 0.6475, 0.25, 0.1425], ["O", "2e", 0.5289, 0.25, 0.3593], ["O", "2e", 0.7942, 0.25, 0.7081], ["O", "4f", 0.1466, 0.5013, 0.7247], ["H", "2e", 0.6348, 0.25, 0.4805], ["H", "2e", 0.7042, 0.25, 0.7808]], "relaxed_in": "r²SCAN+rVV10", "starting_structure": "a measured one from the Crystallography Open Database"}, "values": {"stable_charges": null, "transition_levels": null, "formation_energy_with_fermi_level_at_valence_band_top_eV": null, "formation_energy_with_fermi_level_in_mid_gap_eV": null}, "ground_state": {"method": "r²SCAN+rVV10", "program": "our DFT code", "energy_above_hull_meV_per_atom": 30, "magnetic_order": "none"}, "notes_on_the_results": {"notes": ["The band edges are HSE06's, by our DFT code, 2.7 eV apart. Aligned by the mean electrostatic potential, HSE06's valence-band top lies 0.28 eV below r²SCAN+rVV10's, and its conduction-band bottom 0.19 eV above r²SCAN+rVV10's, whose gap is 2.19 eV with the supercell's settings. These values leave out spin–orbit coupling, which hardly changes the ground state's gap. Unless it is said below, a deep level stays put while those edges move, so its depth changes by that edge's shift.", "The defect's levels aren't settled, since at a charge of 0 the whole cell rearranged. Started from the same rearrangement, the perfect supercell gains nothing that matters in PBEsol, so the rearrangement is the defect's own, and reaches too far for this cell.", "The study goes on without counting those runs of the defect, so none of the numbers below is settled. As the Fermi level rises through the gap, the defect's charge goes from +1 to 0, then −2. (+1/0) lies 0.29 eV above the valence-band top and 2.36 eV below the conduction-band bottom. (0/−2) isn't settled: at a charge of −1, the search for a trapped hole found only one that has at most a quarter of its orbital on any one atom, and whose depth this method can't give. Such a carrier can still be a small polaron that one atom shares with its neighbours. By r²SCAN or r²SCAN+rVV10, with the self-interaction taken out, most that we examined had over two thirds of their orbital on seven atoms. Whatever that state's energy, the charges 0 and −2 cross 0.75 eV above the valence-band top and 1.90 eV below the conduction-band bottom. The charge of 0 may not be stable at all, since the state at a charge of −1 may lie lower.", "At a charge of −2, one H atom nearby moves 1.9 Å, and then has 1 O at 0.98 Å. At a charge of 0, one H atom nearby moves 2.2 Å, into the empty site, and then has 2 O at 1.19 to 1.24 Å, and two O have formed a bond of 1.46 Å. At a charge of +1, with one unpaired electron and 49% of the atoms' spin on two O, one H atom nearby moves 2.3 Å, into the empty site, and then has 1 O at 0.99 Å, and 4 atoms have between them formed 1 H–O bond of 0.99 Å and 1 O–O bond of 1.42 Å.", "Formation energy, not settled: 3.59 eV with the Fermi level in mid-gap (4.46 eV at the valence-band top and 0.94 eV at the conduction-band bottom), with a chemical potential, counted from the element at 0 K, of 0.00 eV for Sn, in equilibrium with elemental Sn, solid BaSnO₃, solid BaSn(OH)₆ from the Materials Project and solid SnO₂ from the Materials Project. By these energies the crystal can't form from H₂ and O₂ at 1000 K and 1 bar (−0.71 eV for H and −1.10 eV for O), so, of the growths that its competing phases allow, the one that needs the least of those gases is taken, whether or not it is the best. These energies put the crystal 30 meV per atom above its competing phases of other formulas, which is within the functional's error, so it is taken as level with them, which narrows the chemical potentials' range or fixes them.", "At a charge of +1 the defect can capture an electron from the conduction-band bottom, which frees 2.36 eV. Its luminescence isn't settled, since its levels aren't, so these numbers are only for information. The atoms then move, by 5.3 amu^½ Å in mass-weighted distance, and give 0.46 eV to phonons, so the emission peaks at 1.90 eV. Of that relaxation, 0.21 eV is the correction for the cell's size, mostly for the ions' polarisation beyond it. The motion and its forces are only those within the cell. By the forces that set off that motion, the phonons' mean energy is 117 meV, and so the Huang–Rhys factor is 4.0. That makes the band 0.55 eV wide at half its height in the cold, and 0.55 eV at 300 K. The two states' parabolas cross 1.9 eV up, which is the classical barrier to capture without light. Any error in HSE06's gap passes into these energies.", "At a charge of +2 and 0 at least one starting structure didn't settle, or rearranged the whole cell, and is left out. At the higher charges, the vacancy's holes can bond the anions around it in many ways. So further starting structures brought those anions together, or moved one towards the empty site. The most promising new structures, if any, were also relaxed in r²SCAN+rVV10, and count where it finds them clearly lower. A still lower one isn't ruled out.", "These further numbers aren't settled. A state at a charge of −1 isn't counted, since a carrier might trap itself more deeply. Another state at a charge of 0 isn't counted, since the whole cell rearranged. If they are counted, then by r²SCAN+rVV10's own states, at +2, +1, 0, −1 and −2, the metastable (−1/−2) lies 0.52 eV above the valence-band top, and (0/−2) lies 0.77 eV below the conduction-band bottom. A carrier in a wide orbital is counted from its band edge there, and moves with it from r²SCAN to HSE06. The energy of a hole in a wide orbital depends on the cell. At its one k-point, the perfect crystal's highest filled level lies 0.16 eV below the valence-band top. The formation energy in mid-gap is then 2.47 eV, under the conditions of growth that favour the defect most. At a charge of −1 the search for a trapped hole found one that is bound by 1.07 eV, but only 20% of it lies on its leading atom. The distortion that traps the hole costs 0.40 eV, so that its light would peak at 1.18 eV.", "The remaining notes are on the crystal's structure and ground state.", "The crystal's relaxation began in space group P2_1 with 18 atoms in the primitive cell, and ended within 0.03 Å of the higher symmetry of space group P2_1/m."], "on_the_method": {"known_error": "This sort of defect wasn't checked systematically, but donors' levels deeper than 0.1 eV were 0.4 eV from measured ones on average, and anion vacancies' 0.6 eV; formation energies were 0.5 eV off for Schottky and Frenkel pairs, nearly all in halides, and a like calculation of neutral oxygen vacancies was 0.8 eV off."}}, "run_times": {"this_property": ["Our DFT code, r²SCAN single point (18 atoms, 36 k-points): 29 s on 4 vCPUs (AMD EPYC).", "Our DFT code, r²SCAN single point (18 atoms, 150 k-points): 12 s on 16 vCPUs (AMD EPYC).", "Our DFT code, r²SCAN single point with band energies, 2 runs (18 atoms, 36 k-points): 11 s (bands at 47 k-points) and 18 s (bands at 93 k-points) on 16 vCPUs (AMD EPYC).", "Our DFT code, r²SCAN single point with band energies (18 atoms, 36 k-points, bands at 27 k-points): 45 s on 4 vCPUs (AMD EPYC).", "Our DFT code, HSE06 single point with band energies (18 atoms, 36 k-points, bands at 2 k-points): 88 s on 16 vCPUs (AMD EPYC).", "Our DFT code, r²SCAN single point with band energies (18 atoms, 64 k-points, bands at 4 k-points): 38 s on 4 vCPUs (Intel Xeon).", "Our DFT code, r²SCAN DFPT Γ-point phonons, permittivity and Born charges with their ground state (18 atoms, 60 k-points, further k-points of its own for the field's response): 46 s on 16 vCPUs (AMD EPYC).", "pydefect, finite-size charge corrections, 51 runs: 2 to 6 s each on 4 vCPUs, summing to 2.3 min.", "Its runs, timed or not, include those on the perfect crystal, and any on an element, but not those behind its hull of competing phases."]}}